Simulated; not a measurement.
{"formula": "HfTeSe", "space_group": "P3m1", "property": "band gap", "method": {"name": "HSE06, without phonons or spin–orbit coupling, but for the values that name the coupling", "program": "dft", "known_error": "In our tests on 27 semiconductors to which it gave under 1 eV, HSE06 missed the measured gap by 0.2 eV on average."}, "notes": ["The change that spin–orbit coupling makes to the gap is from HSE06 made self-consistent with it.", "In our tests on 16 gaps under 4 eV, HSE06 with the coupling was 0.2 eV narrower than measured on average, and it can be 1 eV narrower in an ionic crystal."], "caution": "Some of these results are doubtful; see the notes after them.", "values": {"band_gap_eV": 0.3, "gap_type": "indirect", "valence_top_at": "Γ", "conduction_bottom_at": "L", "least_direct_gap_eV": 1.32, "least_direct_gap_at": "Γ", "band_gap_with_spin_orbit_eV": 0.0}, "structure": {"cell": {"a": 3.865, "c": 6.508}, "sites": [["Hf", "1a", 0, 0, 0], ["Te", "1b", "1/3", "2/3", 0.2807], ["Se", "1c", "2/3", "1/3", 0.775]], "relaxed_in": "r²SCAN+rVV10", "starting_structure": "a calculated one from the Materials Project"}, "ground_state": {"method": "r²SCAN+rVV10", "program": "dft", "energy_above_hull_meV_per_atom": 8, "band_gap_eV": 0.0, "band_gap_with_spin_orbit_eV": 0.0, "magnetic_order": "none"}, "notes_on_the_results": {"notes": ["With the coupling, any gap is under 0.05 eV.", "The remaining notes are on the crystal's structure and ground state.", "The ground state's bands, in r²SCAN+rVV10, touch or overlap only slightly, and that functional can close a real gap.", "Spin–orbit coupling takes the ground state's density of states at the Fermi level from 0.03 to 0.10 per eV per atom."]}, "run_times": {"this_property": ["HSE06 single point with band energies (3 atoms, 196 k-points, bands at 2 k-points): 18 s on 16 vCPUs (Intel Xeon).", "HSE06+SOC single point with band energies (3 atoms, 196 k-points, bands at 1 k-point): 70 s on 16 vCPUs (AMD EPYC).", "Together these used 23 vCPU-minutes."]}}